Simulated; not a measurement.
{"material": "amorphous SiO₂/largely crystalline HfO₂ with an oxide layer of Gd, at 3.6×10¹⁴ cations/cm²", "family": "thinner and thicker dipole layers between amorphous silica and largely crystalline hafnia", "design": {"dopant": "Gd", "codopant": null, "share": 50, "cations": 4}, "added_cations_1e14_per_cm2": {"Gd": 3.63}, "method": "Learned potentials made this structure. NEP89 quenched the two films, and PET-MAD relaxed them, and then, with every mass set to 25 u, melted the middle of the stack at 5000 K, held it at 3200 K for 4.5 ps, cooled it to 1400 K in 9 ps and then to 100 K, and relaxed it. r²SCAN in VASP at 420 eV (PAW, Γ point, dipole correction) then relaxed it for up to 12 steps, towards 0.12 eV/Å. Atoms tagged 0 stayed where the potentials put them, and those tagged 2 moved as one body. A threshold shift is the vacuum step of a blank, which is the same stack with a layer of HfO₂, less this stack's. The learned potential is poor for open 4f shells, so it melted Y in place of Gd, and only the DFT relaxation tells the two apart. There Gd is trivalent, with its 4f electrons held in the core, so their levels are left out of the gap. Our DFT code has no PAW file of Eu, Gd or Yb with 4f in the core, so VASP calculated these cells. The undoped ones are our DFT code's. The blank's layer has as many cations as this one. What HSE06 adds to the blank is taken from a blank with eight. No cell was tested for whether bonds still join the silica to the hafnia.", "check_against_measurements": "At this dose the method failed its check. With La, Al and Y, mean shifts from the blank were 0.165 V off, where predicting no shift gives 0.166, though the three came out in the measured order. From the stack with no layer, which wasn't the check's zero, they were 0.05 V off. The measured values were interpolated or scaled from other doses, and the other elements and quantities are unchecked at this one. Measured with Gd alone, in other stacks: about −0.35 V from a cap of unknown dose, though +0.11 V without the gate's silicon overlayer (Caraveo-Frescas et al., Applied Physics Letters, 2012).", "limits": "There is no silicon channel, gate metal or fixed charge, and the layer was put at the interface by hand. The potentials have no explicit long-range electrostatics. PET-MAD's energies favour large dipoles more than r²SCAN's do, so it probably exaggerates differences between layers. The slab's free faces can set its gap. The melt's height is fixed by an assumed volume for each oxide, which the added thickness mostly repeats.", "note": "This is one small glass. Its step scatters from glass to glass by 0.6 to 1.2 V, depending on the layer, so only the mean of many is a prediction. A state's shares are of its weight inside VASP's PAW spheres, and another division would give other shares.", "zero_of_the_shifts": "The blank only adds HfO₂ to HfO₂, which should shift nothing, yet its vacuum step lies 0.21 ± 0.05 V from that of the stack with no layer, for an unknown cause. So the zero of these shifts is unsure by about that much, and those from the blank were mostly more negative than the measured ones.", "threshold_shift_of_all_cells_V": {"mean": -0.266, "standard_error": 0.08, "cells": 127, "mean_from_the_stack_with_no_layer": -0.051}, "r2SCAN": {"vacuum_step_hafnia_less_silica_eV": -0.708, "slab_gap_eV": 4.105, "highest_filled_state_shares": {"O": 0.92, "Si": 0.0, "Hf": 0.05, "Gd": 0.03}, "lowest_empty_state_shares": {"O": 0.19, "Si": 0.03, "Hf": 0.74, "Gd": 0.05}, "threshold_shift_V": -0.292, "largest_force_left_eV_per_angstrom": 0.367, "dopants": {"Gd": {"effective_coordination_number": 5.53, "oxygen_bond_angstrom": 2.303, "share_of_its_oxygens_on_Si": 0.26, "share_of_its_oxygens_on_Hf": 0.79}}, "Si_O_Si_bridges": 45, "oxygens_on_one_Si": 6, "O_O_bonds": 0}, "structure_from_the_learned_potentials": {"cell_angstrom": [10.5, 10.5, 28.0], "elements": "O O Si O O O O Si Si O O Si O O O Si O O Si Si Si O O Si O O O Si O O Si Si O O O O O Si Si O O O Si Si O O Si O O Si O O O O O O O O O Si O Si Si O O O O Si Si O O Si O Hf O Hf O Hf Hf O O Hf Hf O O O O Hf O O O O O O O Hf O Hf O Hf O Hf O O Hf O O Hf O O O Hf O Hf O O O O O Hf O O O Hf O O O O Hf Hf O Hf Hf Hf O O O Hf O O O O O Hf O O Gd Gd O O O Gd Gd O", "tags": "0111010001010011100100100000110011000100101011101110101000011010111101111122111211212222112221121111121221112222222211111211121212211212222112221111111111", "positions_angstrom": [[2.293, 9.936, 7.242], [7.876, 0.691, 10.247], [6.276, 8.902, 13.708], [2.427, 5.163, 11.136], [10.026, 10.475, 7.447], [9.357, 8.133, 11.233], [7.614, 9.796, 6.138], [3.198, 8.731, 6.648], [0.568, 2.601, 8.715], [4.372, 1.098, 13.378], [9.346, 1.275, 5.35], [4.384, 0.067, 12.097], [1.461, 1.271, 8.723], [9.196, 4.045, 5.482], [6.391, 3.786, 12.236], [6.512, 5.862, 9.771], [7.45, 7.89, 12.968], [6.15, 9.936, 8.294], [1.002, 10.329, 8.142], [7.826, 4.169, 11.565], [3.392, 6.002, 7.524], [3.493, 7.612, 7.801], [8.39, 5.646, 12.138], [0.441, 7.893, 5.848], [5.853, 1.203, 6.332], [0.282, 7.858, 7.489], [1.754, 5.787, 7.591], [6.083, 5.442, 6.79], [7.187, 7.224, 10.333], [5.325, 0.345, 10.778], [0.398, 6.431, 8.3], [9.341, 2.633, 6.271], [7.519, 4.583, 10.005], [4.107, 3.342, 10.711], [2.081, 8.043, 5.576], [0.166, 2.857, 7.173], [4.703, 9.292, 6.166], [2.992, 4.248, 9.89], [6.062, 10.117, 6.678], [10.09, 9.16, 5.266], [4.11, 4.774, 13.027], [6.029, 2.026, 8.793], [2.455, 4.958, 12.819], [9.2, 10.286, 6.042], [0.717, 9.396, 9.479], [1.588, 3.674, 9.329], [1.26, 10.417, 12.035], [9.614, 5.577, 7.704], [1.209, 0.07, 13.625], [4.947, 4.339, 11.732], [9.722, 2.434, 9.543], [6.267, 6.156, 8.233], [6.365, 8.044, 15.11], [4.55, 5.86, 6.323], [2.816, 0.17, 11.542], [10.116, 6.56, 5.336], [7.469, 5.895, 6.016], [5.995, 3.833, 6.794], [8.076, 2.392, 7.251], [6.354, 0.588, 9.54], [4.969, 9.109, 12.715], [9.087, 5.544, 6.127], [9.164, 1.582, 10.783], [3.85, 4.76, 8.494], [1.155, 8.75, 11.856], [9.774, 8.332, 15.116], [5.254, 5.636, 10.762], [0.315, 8.251, 10.541], [6.465, 2.39, 7.276], [8.71, 2.826, 11.775], [0.504, 6.779, 9.858], [8.115, 7.203, 11.63], [6.357, 4.717, 19.129], [8.083, 0.744, 18.62], [4.625, 0.611, 20.724], [8.117, 1.873, 22.303], [2.782, 7.196, 18.82], [1.068, 6.107, 18.596], [0.923, 1.089, 18.34], [6.363, 3.024, 22.732], [6.867, 2.474, 15.749], [8.372, 6.997, 14.941], [9.863, 4.459, 21.201], [2.876, 1.884, 18.552], [4.624, 5.861, 20.719], [9.87, 0.583, 22.677], [1.113, 0.616, 20.72], [4.619, 7.121, 22.3], [10.435, 0.711, 11.404], [6.444, 7.228, 18.782], [9.872, 8.274, 22.73], [8.12, 8.589, 20.917], [4.621, 8.588, 20.912], [6.317, 9.922, 19.062], [9.251, 5.334, 15.004], [4.617, 1.873, 22.303], [6.319, 1.983, 18.481], [4.583, 6.192, 18.643], [5.214, 10.425, 16.781], [6.307, 3.64, 17.305], [1.092, 7.546, 16.91], [1.114, 1.874, 22.302], [9.834, 7.325, 18.762], [1.114, 3.34, 20.91], [1.116, 7.124, 22.297], [3.117, 9.867, 18.948], [7.964, 4.648, 17.168], [5.588, 1.142, 15.158], [6.373, 0.583, 22.675], [4.616, 3.335, 20.908], [2.866, 5.831, 22.662], [9.869, 9.711, 21.204], [8.112, 5.867, 20.72], [2.865, 4.454, 21.198], [8.114, 3.34, 20.912], [1.108, 5.864, 20.717], [1.008, 10.054, 17.152], [1.135, 4.922, 16.997], [4.584, 7.74, 17.222], [9.885, 8.728, 17.302], [2.881, 4.732, 19.095], [2.867, 8.271, 22.728], [1.15, 2.234, 16.462], [6.385, 8.63, 17.277], [9.863, 4.78, 19.058], [6.367, 5.831, 22.676], [8.117, 7.344, 16.909], [6.367, 8.273, 22.734], [2.75, 8.669, 17.282], [6.372, 9.706, 21.206], [8.125, 0.616, 20.722], [4.582, 0.743, 18.627], [8.157, 6.017, 18.659], [6.365, 4.458, 21.203], [4.023, 2.251, 15.839], [9.864, 3.025, 22.73], [2.867, 0.582, 22.671], [8.118, 7.121, 22.304], [2.866, 3.023, 22.728], [1.889, 6.276, 13.506], [9.826, 10.07, 19.055], [1.119, 8.591, 20.906], [9.863, 5.832, 22.672], [2.87, 9.707, 21.203], [1.856, 3.566, 13.424], [4.726, 4.843, 17.079], [2.308, 1.773, 14.484], [9.913, 3.81, 16.513], [8.116, 9.939, 17.103], [6.759, 10.38, 14.069], [9.576, 2.011, 18.119], [2.842, 3.621, 17.193], [1.381, 8.177, 14.307], [2.93, 9.063, 15.374]]}, "structure_after_r2SCAN": {"cell_angstrom": [10.5, 10.5, 28.0], "elements": "O O Si O O O O Si Si O O Si O O O Si O O Si Si Si O O Si O O O Si O O Si Si O O O O O Si Si O O O Si Si O O Si O O Si O O O O O O O O O Si O Si Si O O O O Si Si O O Si O Hf O Hf O Hf Hf O O Hf Hf O O O O Hf O O O O O O O Hf O Hf O Hf O Hf O O Hf O O Hf O O O Hf O Hf O O O O O Hf O O O Hf O O O O Hf Hf O Hf Hf Hf O O O Hf O O O O O Hf O O Gd Gd O O O Gd Gd O", "tags": "0111010001010011100100100000110011000100101011101110101000011010111101111122111211212222112221121111121221112222222211111211121212211212222112221111111111", "positions_angstrom": [[2.293, 9.936, 7.242], [7.83, 0.728, 10.238], [6.344, 9.319, 13.512], [2.491, 5.188, 11.123], [10.026, 10.475, 7.447], [9.374, 8.099, 11.155], [7.614, 9.796, 6.138], [3.198, 8.731, 6.648], [0.568, 2.601, 8.715], [4.357, 1.434, 13.178], [9.346, 1.275, 5.35], [4.31, 0.272, 12.018], [1.461, 1.271, 8.723], [9.196, 4.045, 5.482], [6.405, 3.696, 12.17], [6.513, 5.883, 9.771], [7.477, 8.15, 12.849], [6.15, 9.936, 8.294], [1.002, 10.329, 8.142], [7.826, 4.198, 11.539], [3.392, 6.002, 7.524], [3.493, 7.612, 7.801], [8.274, 5.703, 12.127], [0.441, 7.893, 5.848], [5.853, 1.203, 6.332], [0.282, 7.858, 7.489], [1.754, 5.787, 7.591], [6.083, 5.442, 6.79], [7.132, 7.277, 10.316], [5.237, 0.431, 10.686], [0.398, 6.431, 8.3], [9.341, 2.633, 6.271], [7.542, 4.616, 9.976], [4.097, 3.304, 10.663], [2.081, 8.043, 5.576], [0.166, 2.857, 7.173], [4.703, 9.292, 6.166], [2.992, 4.246, 9.88], [6.062, 10.117, 6.678], [10.09, 9.16, 5.266], [4.175, 4.679, 13.013], [6.029, 2.026, 8.793], [2.54, 5.013, 12.812], [9.2, 10.286, 6.042], [0.757, 9.376, 9.448], [1.581, 3.677, 9.337], [1.183, 10.527, 11.966], [9.614, 5.577, 7.704], [1.002, 0.324, 13.503], [4.962, 4.271, 11.686], [9.687, 2.477, 9.49], [6.267, 6.156, 8.233], [6.501, 8.612, 14.958], [4.55, 5.86, 6.323], [2.742, 0.279, 11.499], [10.116, 6.56, 5.336], [7.469, 5.895, 6.016], [5.995, 3.833, 6.794], [8.076, 2.392, 7.251], [6.33, 0.598, 9.521], [4.955, 9.365, 12.659], [9.087, 5.544, 6.127], [9.118, 1.628, 10.73], [3.85, 4.76, 8.494], [1.133, 8.836, 11.838], [9.777, 9.057, 14.842], [5.271, 5.592, 10.757], [0.347, 8.257, 10.526], [6.465, 2.39, 7.276], [8.75, 2.881, 11.749], [0.564, 6.779, 9.852], [8.084, 7.268, 11.599], [6.653, 5.518, 18.574], [8.192, 1.65, 18.136], [4.793, 1.502, 20.209], [8.285, 2.764, 21.788], [2.924, 8.047, 18.373], [1.224, 6.958, 18.117], [1.037, 1.973, 17.98], [6.531, 3.915, 22.217], [6.983, 3.277, 15.23], [8.494, 7.595, 14.816], [10.031, 5.35, 20.686], [2.977, 2.782, 18.197], [4.792, 6.752, 20.204], [10.038, 1.474, 22.162], [1.281, 1.507, 20.205], [4.787, 8.012, 21.785], [10.368, 0.706, 11.235], [6.554, 8.038, 18.406], [10.04, 9.165, 22.215], [8.288, 9.48, 20.402], [4.789, 9.479, 20.397], [6.472, 10.832, 18.597], [9.864, 6.314, 14.464], [4.785, 2.764, 21.788], [6.472, 2.861, 17.907], [4.712, 7.019, 18.152], [5.401, 11.124, 16.316], [6.546, 4.544, 16.735], [1.225, 8.406, 16.533], [1.282, 2.765, 21.787], [10.039, 8.202, 18.372], [1.282, 4.231, 20.395], [1.284, 8.015, 21.782], [3.328, 10.754, 18.452], [8.072, 5.791, 16.371], [5.771, 1.822, 14.705], [6.541, 1.474, 22.16], [4.784, 4.226, 20.393], [3.034, 6.722, 22.147], [10.037, 10.602, 20.689], [8.28, 6.758, 20.205], [3.033, 5.345, 20.683], [8.282, 4.23, 20.397], [1.276, 6.755, 20.202], [1.228, 10.977, 16.687], [1.333, 5.797, 16.498], [4.726, 8.566, 16.828], [10.02, 9.626, 16.907], [3.066, 5.597, 18.571], [3.035, 9.162, 22.213], [1.261, 3.037, 16.187], [6.543, 9.47, 16.957], [9.987, 5.639, 18.489], [6.535, 6.722, 22.161], [8.309, 8.31, 16.696], [6.535, 9.164, 22.219], [2.928, 9.505, 16.885], [6.54, 10.597, 20.691], [8.293, 1.507, 20.206], [4.7, 1.685, 18.048], [8.323, 6.893, 18.192], [6.533, 5.349, 20.688], [4.209, 2.68, 15.718], [10.032, 3.916, 22.215], [3.035, 1.473, 22.156], [8.286, 8.012, 21.789], [3.034, 3.914, 22.213], [2.209, 6.413, 13.476], [9.997, 10.974, 18.569], [1.287, 9.482, 20.391], [10.031, 6.723, 22.157], [3.038, 10.598, 20.688], [1.83, 3.709, 13.456], [4.939, 5.652, 16.571], [2.283, 1.756, 14.572], [10.143, 4.634, 15.969], [8.262, 10.83, 16.657], [6.817, 10.843, 13.697], [9.671, 2.906, 17.674], [3.029, 4.417, 16.637], [1.372, 8.27, 14.219], [2.949, 9.722, 14.935]]}, "run_times": ["melt and quench of 2 cells with the learned potential PET-MAD, 64 runs (154 atoms): 1,945 to 4,539 s each on 4 vCPUs (AMD EPYC, Intel Xeon).", "r²SCAN relaxation in VASP, 128 runs (154 atoms): 628 to 22,147 s each on 16 vCPUs (AMD EPYC, Intel Xeon).", "HSE06 single point in VASP, 4 runs (154 atoms): 990 to 1,889 s each on 16 vCPUs (AMD EPYC)."]}